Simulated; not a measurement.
{"formula": "BaZn2Si2O7", "space_group": "Cmcm", "property": "phonon spectrum", "method": {"name": "harmonic phonons by finite displacements in r²SCAN", "program": "The DFT code for the forces and phonopy 4.13 for the interpolation, with our own scripts for the force constants and sums", "known_error": "In our tests of r²SCAN on insulators without moments, the highest optical frequency at Γ, without any longitudinal shift, was typically 1.3% from the measured one (91 crystals) and the entropy at 298 K 1.2% (62), with nine in ten within about 6 and 4%, but one soft polar mode was 30% too low."}, "notes": ["The force constants are from frozen waves at 6 distinct wavevectors, on a superlattice that is at least 13 Å across.", "The LO–TO splitting is from Born charges and ε∞ found by perturbation theory with r²SCAN.", "The optical frequencies at Γ are without the shift of the longitudinal modes.", "The sums over the modes are given whether or not the crystal survives to each temperature, and leave out anharmonicity and thermal expansion.", "An instability between the calculated wavevectors could be missed, as could a weak one to a uniform strain.", "The Debye temperature is that of a Debye spectrum with the same mean frequency, and can lie far from the usual one, which rests on the sound waves.", "The dispersion's lines are in the reciprocal axes of the conventional cell, and run from Γ up to the wave that doubles the primitive cell. A point with * is interpolated, which is least sure for the lowest branches, and can make a real mode imaginary. At ζ = 0 the longitudinal modes have their shift for that direction.", "Wavevectors q are in the reciprocal axes of the conventional cell.", "The remaining notes are on the crystal's structure and ground state.", "The gap in r²SCAN is typically 20 to 30% too narrow, by our tests."], "structure": {"cell": {"a": 12.962, "b": 7.843, "c": 6.621}, "sites": [["Ba", "4c", 0, 0.2331, 0.25], ["Zn", "8e", 0.2747, 0, 0], ["Si", "8g", 0.1188, 0.796, 0.25], ["O", "4c", 0, 0.8807, 0.25], ["O", "8g", 0.1928, 0.9662, 0.25], ["O", "16h", 0.1318, 0.3104, 0.5444]], "relaxed_in": "r²SCAN", "starting_structure": "a calculated one from the Materials Project"}, "values": {"has_imaginary_modes": false, "highest_frequency_cm-1": 1064, "optical_frequencies_at_gamma_cm-1": [62, 64, 75, 76, 77, 82, 95, 105, 113, 116, 122, 133, 141, 147, 157, 159, 163, 164, 169, 184, 186, 200, 200, 244, 271, 271, 277, 282, 283, 287, 297, 299, 313, 335, 343, 398, 407, 437, 445, 447, 455, 467, 472, 479, 495, 498, 510, 544, 548, 550, 563, 582, 594, 653, 666, 832, 834, 881, 886, 925, 938, 938, 951, 957, 981, 986, 988, 1012, 1028], "highest_longitudinal_frequency_at_gamma_cm-1": 1064, "frequencies_at_zone_boundary_cm-1": {"q = (1/2, 1/2, 0)": [46, 48, 63, 66, 72, 73, 87, 90, 98, 105, 105, 107, 123, 130, 133, 136, 155, 157, 159, 169, 170, 171, 173, 182, 184, 210, 254, 268, 270, 277, 278, 278, 291, 297, 299, 308, 334, 355, 397, 400, 441, 444, 452, 462, 468, 475, 483, 495, 496, 526, 544, 547, 560, 568, 579, 595, 660, 669, 836, 842, 889, 890, 925, 936, 942, 946, 983, 984, 992, 1016, 1017, 1021], "q = (0, 0, 1/2)": [51, 51, 55, 55, 92, 92, 92, 92, 106, 106, 113, 113, 117, 117, 134, 134, 143, 143, 159, 159, 169, 169, 184, 184, 206, 206, 266, 266, 273, 273, 283, 283, 290, 290, 309, 309, 340, 340, 404, 404, 441, 441, 447, 447, 467, 467, 496, 496, 508, 508, 539, 539, 567, 567, 601, 601, 660, 660, 833, 833, 882, 882, 937, 937, 948, 948, 952, 952, 1008, 1008, 1051, 1051], "q = (1/2, 1/2, 1/2)": [51, 51, 59, 59, 77, 77, 91, 91, 107, 107, 110, 110, 141, 141, 151, 151, 157, 157, 164, 164, 174, 174, 175, 175, 193, 193, 258, 258, 270, 270, 274, 274, 300, 300, 303, 303, 345, 345, 396, 396, 441, 441, 459, 459, 464, 464, 489, 489, 511, 511, 538, 538, 567, 567, 600, 600, 664, 664, 838, 838, 888, 888, 935, 935, 939, 939, 954, 954, 1014, 1014, 1041, 1041], "q = (1, 0, 0)": [55, 58, 69, 70, 76, 77, 78, 81, 89, 94, 110, 111, 127, 141, 146, 148, 151, 156, 160, 162, 164, 171, 174, 183, 190, 199, 240, 258, 269, 273, 274, 282, 297, 301, 307, 309, 357, 358, 385, 389, 438, 451, 452, 462, 466, 482, 486, 490, 495, 537, 538, 555, 556, 569, 578, 597, 659, 670, 832, 870, 889, 912, 924, 928, 937, 949, 977, 980, 988, 1007, 1016, 1023], "q = (1, 0, 1/2)": [58, 58, 62, 62, 89, 89, 99, 99, 103, 103, 117, 117, 126, 126, 146, 146, 146, 146, 157, 157, 179, 179, 183, 183, 194, 194, 253, 253, 273, 273, 278, 278, 301, 301, 310, 310, 350, 350, 388, 388, 439, 439, 458, 458, 471, 471, 486, 486, 515, 515, 539, 539, 566, 566, 597, 597, 663, 663, 844, 844, 893, 893, 923, 923, 942, 942, 968, 968, 1021, 1021, 1025, 1025]}, "dispersion_cm-1": {"(ζ, 0, 0)": {"ζ = 0": [0, 0, 0, 62, 64, 75, 76, 77, 82, 95, 113, 116, 119, 122, 133, 141, 147, 157, 159, 164, 169, 178, 184, 186, 200, 200, 244, 271, 271, 277, 282, 287, 297, 299, 305, 313, 335, 343, 404, 407, 438, 445, 447, 455, 467, 472, 479, 495, 510, 544, 548, 550, 560, 563, 582, 594, 653, 666, 834, 880, 881, 886, 925, 938, 951, 957, 974, 981, 986, 995, 1012, 1028], "ζ = 1/2*": [36, 44, 67, 67, 69, 71, 72, 80, 92, 100, 103, 108, 114, 136, 142, 143, 150, 155, 158, 165, 167, 173, 177, 180, 196, 200, 251, 271, 272, 274, 276, 278, 294, 299, 303, 313, 347, 349, 398, 399, 442, 443, 448, 464, 465, 468, 485, 496, 503, 540, 542, 553, 558, 566, 580, 596, 656, 668, 833, 873, 885, 899, 927, 935, 943, 951, 977, 980, 987, 1001, 1013, 1026], "ζ = 1": [55, 58, 69, 70, 76, 77, 78, 81, 89, 94, 110, 111, 127, 141, 146, 148, 151, 156, 160, 162, 164, 171, 174, 183, 190, 199, 240, 258, 269, 273, 274, 282, 297, 301, 307, 309, 357, 358, 385, 389, 438, 451, 452, 462, 466, 482, 486, 490, 495, 537, 538, 555, 556, 569, 578, 597, 659, 670, 832, 870, 889, 912, 924, 928, 937, 949, 977, 980, 988, 1007, 1016, 1023]}, "(0, ζ, 0)": {"ζ = 0": [0, 0, 0, 62, 64, 75, 77, 82, 95, 98, 105, 113, 116, 122, 133, 141, 147, 157, 159, 163, 169, 184, 186, 188, 200, 205, 244, 271, 271, 277, 282, 283, 287, 297, 313, 315, 335, 349, 398, 407, 437, 445, 447, 455, 467, 479, 495, 498, 498, 510, 544, 548, 554, 563, 582, 594, 664, 666, 832, 834, 886, 888, 925, 938, 938, 957, 981, 986, 988, 1012, 1026, 1028], "ζ = 1/2*": [44, 55, 63, 70, 71, 72, 77, 94, 95, 102, 112, 114, 116, 117, 143, 145, 149, 151, 157, 169, 173, 175, 178, 178, 188, 208, 254, 258, 268, 275, 281, 283, 289, 298, 303, 308, 340, 356, 390, 400, 436, 447, 451, 465, 467, 470, 495, 496, 496, 515, 544, 545, 563, 568, 579, 595, 662, 669, 833, 844, 888, 893, 923, 935, 938, 953, 983, 984, 988, 1017, 1019, 1021], "ζ = 1": [55, 58, 69, 70, 76, 77, 78, 81, 89, 94, 110, 111, 127, 141, 146, 148, 151, 156, 160, 162, 164, 171, 174, 183, 190, 199, 240, 258, 269, 273, 274, 282, 297, 301, 307, 309, 357, 358, 385, 389, 438, 451, 452, 462, 466, 482, 486, 490, 495, 537, 538, 555, 556, 569, 578, 597, 659, 670, 832, 870, 889, 912, 924, 928, 937, 949, 977, 980, 988, 1007, 1016, 1023]}, "(0, 0, ζ)": {"ζ = 0": [0, 0, 0, 62, 64, 75, 76, 77, 88, 95, 105, 115, 116, 122, 133, 141, 147, 159, 163, 164, 169, 177, 184, 186, 200, 200, 259, 271, 271, 277, 283, 287, 297, 299, 305, 313, 335, 343, 398, 407, 437, 445, 447, 455, 472, 476, 479, 495, 498, 510, 544, 548, 550, 582, 594, 599, 653, 666, 832, 834, 881, 886, 925, 938, 938, 951, 957, 986, 988, 1012, 1028, 1064], "ζ = 1/4*": [32, 43, 56, 60, 76, 79, 80, 89, 95, 98, 108, 114, 114, 126, 130, 137, 140, 160, 162, 162, 169, 171, 184, 186, 197, 207, 262, 269, 271, 279, 279, 286, 295, 295, 301, 315, 336, 343, 400, 407, 438, 445, 445, 452, 468, 470, 491, 495, 498, 515, 542, 546, 552, 579, 598, 600, 655, 665, 832, 833, 881, 885, 931, 938, 938, 950, 955, 968, 1000, 1011, 1036, 1061], "ζ = 1/2": [51, 51, 55, 55, 92, 92, 92, 92, 106, 106, 113, 113, 117, 117, 134, 134, 143, 143, 159, 159, 169, 169, 184, 184, 206, 206, 266, 266, 273, 273, 283, 283, 290, 290, 309, 309, 340, 340, 404, 404, 441, 441, 447, 447, 467, 467, 496, 496, 508, 508, 539, 539, 567, 567, 601, 601, 660, 660, 833, 833, 882, 882, 937, 937, 948, 948, 952, 952, 1008, 1008, 1051, 1051]}}, "density_of_states": {"bin_width_cm-1": 100, "percent_of_modes": [13, 23, 12, 8, 12, 11, 3, 0, 5, 9, 5]}, "mean_frequency_cm-1": 420, "mean_frequency_by_element_cm-1": {"Ba": 91, "Zn": 187, "Si": 587, "O": 486}, "debye_temperature_of_the_mean_frequency_K": 806, "widest_gap_cm-1": 162, "branch_groups": [{"branches": 26, "range_cm-1": [0, 210], "kinetic_energy_percent": {"O": 35, "Zn": 35, "Ba": 23}}, {"branches": 10, "range_cm-1": [240, 316], "kinetic_energy_percent": {"O": 64, "Zn": 19, "Si": 16}}, {"branches": 2, "range_cm-1": [334, 358], "kinetic_energy_percent": {"O": 84, "Zn": 11}}, {"branches": 2, "range_cm-1": [384, 407], "kinetic_energy_percent": {"O": 72, "Si": 23}}, {"branches": 16, "range_cm-1": [436, 602], "kinetic_energy_percent": {"O": 79, "Si": 17}}, {"branches": 2, "range_cm-1": [653, 670], "kinetic_energy_percent": {"O": 54, "Si": 45}}, {"branches": 4, "range_cm-1": [832, 912], "kinetic_energy_percent": {"O": 75, "Si": 25}}, {"branches": 10, "range_cm-1": [921, 1064], "kinetic_energy_percent": {"O": 66, "Si": 34}}], "zero_point_energy_meV_per_atom": 78.1, "vibrational_free_energy_meV_per_atom": {"50 K": 78, "100 K": 76, "200 K": 65, "298 K": 48, "600 K": -39, "1000 K": -207}, "vibrational_entropy_J_per_K_mol_atoms": {"50 K": 2.0, "100 K": 6.1, "200 K": 13.8, "298 K": 20.1, "600 K": 34.2, "1000 K": 46.0}, "isochoric_heat_capacity_J_per_K_mol_atoms": {"50 K": 3.8, "100 K": 8.3, "200 K": 14.1, "298 K": 17.6, "600 K": 22.2, "1000 K": 23.9}, "isochoric_specific_heat_at_298_K_J_per_g_K": 0.484, "mean_on_site_force_constant_N_per_m": {"Ba": 91, "Zn": 183, "Si": 740, "O": 301}, "rms_displacement_along_one_axis_at_298_K_Å": {"Ba": 0.106, "Zn": 0.091, "Si": 0.081, "O": 0.106}, "rms_displacement_along_one_axis_at_0_K_Å": {"Ba": 0.041, "Zn": 0.043, "Si": 0.043, "O": 0.06}, "rms_displacement_by_axis_at_298_K_Å": {"Ba": {"a": 0.108, "b": 0.119, "c": 0.088}, "Zn": {"a": 0.088, "b": 0.1, "c": 0.086}, "Si": {"a": 0.073, "b": 0.086, "c": 0.084}, "O": {"a": 0.102, "b": 0.112, "c": 0.104}}}, "ground_state": {"method": "r²SCAN", "program": "dft", "energy_above_hull_meV_per_atom": 0, "magnetic_order": "none"}, "notes_on_the_results": {"notes": ["The zone's boundary is listed only where a wave doubles the cell. The softest mode there has 58% of its kinetic energy on Ba, 22% on Zn and 13% on O. Ba moves furthest."]}, "run_times": {"this_property": ["r²SCAN single point (24 atoms, 48 k-points): 22 s on 4 vCPUs (AMD EPYC).", "r²SCAN single point, 93 runs: from 9 s (24 atoms, 48 k-points) to 39 s (48 atoms, 24 k-points) on 16 vCPUs, summing to 26 min.", "r²SCAN DFPT permittivity and Born charges with their ground state (24 atoms, 36 k-points, further k-points of its own for the field's response): 14 s on 16 vCPUs (AMD EPYC).", "phonopy, phonon spectrum and thermal properties from given force constants (24 atoms): 4 s on 4 vCPUs (AMD EPYC).", "phonopy, phonon density of states from given force constants (24 atoms): 3 s on 4 vCPUs (AMD EPYC).", "phonopy, phonon dispersion from given force constants (24 atoms): 2 s on 4 vCPUs (AMD EPYC).", "Together these used 7.1 vCPU-hours."]}}